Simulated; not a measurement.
{"formula": "YScRu4", "space_group": "F-43m", "property": "magnetocrystalline anisotropy and orbital moments", "method": {"name": "r²SCAN with spin–orbit coupling, by second variation with a local stand-in for r²SCAN's exchange–correlation kernel in the spins' response", "program": "dft", "known_error": "We haven't tested its orbital moments against measurements."}, "notes": ["Orbital moments are means over a site's atoms, within atomic spheres, in second variation, and positive where parallel to the atom's spin.", "The finest k-mesh has 343 points, with 67 empty bands and a smearing of 0.1 eV."], "caution": "The crystal's structure or ground state is in some doubt; see the notes after the results.", "structure": {"cell": {"a": 7.407}, "sites": [["Y", "4a", 0, 0, 0], ["Sc", "4c", 0.25, 0.25, 0.25], ["Ru", "16e", 0.6246, 0.6246, 0.6246]], "relaxed_in": "r²SCAN", "starting_structure": "a calculated one from the Alexandria database"}, "values": {"anisotropy_constant_MJ_per_m3": null, "spin_magnetisation_T": 0.09, "orbital_moments_μB": {"spins along a": {"Sc": -0.002, "Ru": 0.019}}}, "ground_state": {"method": "r²SCAN", "program": "dft", "energy_above_hull_meV_per_atom": 48, "magnetic_order": "ferromagnetic", "kind_of_order_is_decided_in_this_method": false}, "notes_on_the_results": {"notes": ["Spin–orbit coupling is added to the collinear state by second variation. In r²SCAN the spin moments within atomic spheres are Y −0.05, Sc −0.09, Ru 0.25 μB.", "The crystal and its order are cubic, so to second order in the coupling no direction is favoured. The fourth-order constant that is left isn't calculated. In a metal it is usually some hundredths of a MJ/m³, but can be much more where an atom has a large orbital moment.", "The remaining notes are on the crystal's structure and ground state.", "The magnetic order is undecided, since the lowest states are too close to rank with confidence. DFT often gives a metal weak moments that the real one lacks, so this one's may not be real."]}, "run_times": {"this_property": ["r²SCAN single point with force-theorem magnetic anisotropy (6 atoms, 7×7×7 k-mesh, spin-polarised): 35 s on 4 vCPUs (AMD EPYC)."]}}